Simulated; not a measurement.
{"formula": "BiTeS", "space_group": "C2/m", "property": "lattice thermal conductivity", "of": {"temperature_K": 300}, "method": {"name": "harmonic phonons by finite displacements in r²SCAN+rVV10", "program": "Our DFT code for the forces and phonopy 4.13 for the interpolation, with our own scripts for the force constants and sums", "known_error": "In our tests of r²SCAN, 11 of 136 crystals with a measured structure had an imaginary mode, and in 7 crystals whose lowest mode was at 20i to 73i cm⁻¹, VASP's lay within 9 cm⁻¹ of it."}, "notes": ["The electrons are smeared by 0.15 eV, which weakens any anomaly that comes from the Fermi surface.", "In a metal an imaginary mode can depend on the functional: in our test on a compound without moments, one of about 70i cm⁻¹ in r²SCAN was a real 75 in PBEsol.", "The k-points can move a metal's low modes far: in our tests a denser mesh raised one by half in one metal, and made a large imaginary one real in another.", "Wavevectors q are in the reciprocal axes of the conventional cell.", "The vibrations are calculated without spin–orbit coupling, which can shift them with such heavy atoms."], "caution": "The crystal's structure or ground state is in some doubt; see the notes after the results.", "structure": {"cell": {"a": 15.265, "b": 4.265, "c": 5.859, "beta": 107.04}, "sites": [["Bi", "4i", 0.1609, 0, 0.2548], ["Te", "4i", 0.4887, 0, 0.7268], ["S", "4i", 0.214, 0, 0.7155]], "relaxed_in": "r²SCAN+rVV10", "starting_structure": "a calculated one from the Alexandria database"}, "values": {"conductivity_W_per_m_K": null}, "ground_state": {"method": "r²SCAN+rVV10", "program": "our DFT code", "energy_above_hull_meV_per_atom": 53, "magnetic_order": "none"}, "notes_on_the_results": {"notes": ["No conductivity was calculated, since the Boltzmann equation needs every phonon to be real.", "There are imaginary modes at 2 of the 6 wavevectors that were calculated. The lowest calculated mode is 18i cm⁻¹ at the zone-boundary point q = (1, 0, 0). It has 61% of its kinetic energy on Bi and 34% on Te, and moves the atoms mostly along b. So the crystal, as calculated, would probably distort at 0 K, unless zero-point motion prevents it. Heat can make such a structure stable, which harmonic phonons can't show.", "The remaining notes are on the crystal's structure and ground state.", "The ground state's bands, in r²SCAN+rVV10, touch or overlap only slightly, and that functional can close a real gap.", "Spin–orbit coupling takes the ground state's density of states at the Fermi level from 0.05 to 0.07 per eV per atom."]}, "run_times": {"this_property": ["Our DFT code, r²SCAN+rVV10 single point, 68 runs: from 14 s (6 atoms, 576 k-points) to 1.9 min (12 atoms, 640 k-points) on 16 vCPUs (AMD EPYC), summing to 55 min.", "phonopy, phonon spectrum and thermal properties from given force constants (6 atoms): 2 s on 4 vCPUs (Intel Xeon).", "phonopy, phonon density of states from given force constants (6 atoms): 3 s on 4 vCPUs (AMD EPYC).", "Together these used 15 vCPU-hours."]}}